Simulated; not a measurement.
{"formula": "Ca2CeTaN4", "space_group": "P2/m", "property": "plasma frequency and Fermi velocity", "method": {"name": "r²SCAN", "program": "The DFT code and BoltzTraP2 26.3.1", "known_error": "In our tests on 28 metals, its plasma frequencies missed the measured ones by 13% in the median and were mostly too high, most of all in the magnets Fe and FeSn, at 1.7 and 2.6 times the measured."}, "notes": ["BoltzTraP2 interpolated the bands from 252 irreducible k-points. The sums over the Fermi surface are at 300 K, without spin–orbit coupling. The plasma frequency is Drude's, unscreened. All electrons are taken to have one mean free path λ, which isn't calculated. Correlations that make electrons heavier are left out.", "These are the figures of the magnetic order that is given, and can change much with that order.", "Where Ce's 4f states lie at the Fermi level, their correlation can make the real velocity and plasma frequency far lower.", "The remaining notes are on the crystal's structure and ground state.", "r²SCAN leaves the 4f electron of trivalent Ce at the Fermi level, which can make an insulator a metal. A partly filled 4f shell has several states in r²SCAN, and a calculation can end in one that is up to 0.1 eV per atom above the lowest."], "caution": "The crystal's structure or ground state is in some doubt; see the notes after the results.", "values": {"plasma_frequency_eV": 2.54, "rms_fermi_velocity_1e5_m_per_s": 3.02, "resistivity_times_mean_free_path_1e-16_ohm_m2": 28.7, "lowest_plasma_frequency_eV": 2.42, "highest_plasma_frequency_eV": 2.63, "resistivity_times_mean_free_path_along_best_axis_1e-16_ohm_m2": 27.0, "resistivity_times_mean_free_path_along_worst_axis_1e-16_ohm_m2": 32.8}, "structure": {"cell": {"a": 5.904, "b": 3.34, "c": 5.903, "beta": 109.01}, "sites": [["Ca", "1a", 0, 0, 0], ["Ca", "1e", 0.5, 0.5, 0], ["Ce", "1f", 0, 0.5, 0.5], ["Ta", "1g", 0.5, 0, 0.5], ["N", "2m", 0.2741, 0, 0.7152], ["N", "2n", 0.2817, 0.5, 0.2868]], "relaxed_in": "r²SCAN", "starting_structure": "a calculated one from the Alexandria database"}, "ground_state": {"method": "r²SCAN", "program": "dft", "energy_above_hull_meV_per_atom": 80, "magnetic_order": "antiferromagnetic", "kind_of_order_is_decided_in_this_method": false}, "notes_on_the_results": {"notes": ["The plasma frequency is 2.63 eV at 11° from the normal to the ab plane, 2.55 along b and 2.42 at 11° from a, with a root mean square of 2.54. On their own k-mesh, these sums have 0.37 states per eV and atom at the Fermi level.", "The resistivity times λ is 27.0 × 10⁻¹⁶ Ω m² along b, 27.1 at 9° from [10−1] and 32.8 at 9° from [101], with a harmonic mean of 28.7.", "The remaining notes are on the crystal's structure and ground state.", "The magnetic order is undecided, since the lowest states are too close to rank with confidence. DFT often gives a metal weak moments that the real one lacks, so this one's may not be real."]}, "run_times": {"this_property": ["r²SCAN single point with band energies, 3 runs (16 atoms, 432 k-points, spin-polarised): from 67 s (bands at 104 k-points) to 3.3 min (bands at 320 k-points) on 16 vCPUs (Intel Xeon), summing to 5.9 min.", "BoltzTraP2, band interpolation and Boltzmann transport, 2 runs (16 atoms, 10 bands): 4 s (252 irreducible k-points) and 5 s (104 irreducible k-points) on 4 vCPUs (AMD EPYC).", "Together these used 95 vCPU-minutes."]}}